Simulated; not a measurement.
{"formula": "Ca2AuP", "space_group": "R-3m", "property": "Mössbauer parameters", "of": {"nucleus": "197Au"}, "method": {"name": "r²SCAN+rVV10", "program": "dft", "known_error": "Those of linear gold(I) were 11 to 38% too small, and those of square-planar gold(III) up to 1.9 mm/s off, most of all where the measured one is near zero."}, "notes": ["Spin–orbit coupling is left out, which can move the gradients at and beside Au. In our tests it moved some heavy elements' by next to nothing, and Bi's in Bi₂Se₃ by over half.", "The line was fitted to shifts from −1.47 to +2.45 mm/s, so one outside that range may be further off.", "The remaining notes are on the crystal's structure and ground state.", "With spin–orbit coupling a gap in r²SCAN+rVV10 is usually too narrow, so it needn't be nearer the real one than the gap without."], "caution": "The crystal's structure or ground state is in some doubt; see the notes after the results.", "values": {"sites": {"Au": {"isomer_shift_mm_per_s": null, "quadrupole_splitting_mm_per_s": -0.54, "Vzz_1e21_V_per_m2": -5.1, "asymmetry": 0, "Vzz_axis": "along c"}}}, "structure": {"cell": {"a": 4.265, "c": 19.898}, "sites": [["Ca", "6c", 0, 0, 0.2374], ["Au", "3a", 0, 0, 0], ["P", "3b", 0, 0, 0.5]], "relaxed_in": "r²SCAN+rVV10", "starting_structure": "a calculated one from the Alexandria database"}, "ground_state": {"method": "r²SCAN+rVV10", "program": "dft", "energy_above_hull_meV_per_atom": 109, "magnetic_order": "none"}, "notes_on_the_results": {"notes": ["The parameters are for atoms at rest. Velocities are for the γ ray of 77.3 keV. The splitting has the sign of eQVzz, for the ground level's tabulated quadrupole moment Q of +547 mb (Stone, IAEA, INDC(NDS)-0833, 2021).", "At Au the isomer shift comes out as +8.87 mm/s.", "By Löwdin's projections in the DFT code, Au's d orbitals hold 9.80 electrons, and dxy + dx²−y² − (dxz + dyz)/2 − dz² is 0.00, with z along the axis of Vzz. These counts move charge from anions to cations, so they compare only between sites with like neighbours, and to about 0.03 electron. A positive imbalance makes Vzz more positive, but uneven p orbitals, which aren't counted, often outweigh it.", "The isomer shift is against a source in Pt, from the density at the nucleus by a straight line that is fitted to the measured shifts of 12 sites. It misses those by nearly a fifth of their range, so the shift isn't given as a value.", "The remaining notes are on the crystal's structure and ground state.", "Another structure of this formula, one from Alexandria in space group P2_1/m, lies 84 meV per atom below the crystal.", "In r²SCAN+rVV10, a gap as narrow as this crystal's is often half the real one, or less."]}, "run_times": {"this_property": ["r²SCAN+rVV10 single point with electric field gradients (4 atoms, 392 k-points): 9 s on 4 vCPUs (Intel Xeon).", "r²SCAN+rVV10 single point (4 atoms, 392 k-points): 11 s on 4 vCPUs (Intel Xeon).", "Together these used 80 vCPU-seconds."]}}